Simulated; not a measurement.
{"film": "amorphous In–Ga–Zn oxide (In:Ga:Zn = 1:2:1)", "defect": "one added H", "method": "Plane-wave PAW DFT in VASP 6.6.1, with the potentials In_d, Ga_d_GW, Zn, O and H, at 450 eV, in a periodic amorphous cell of about 72 metal atoms, made self-consistent at the one k-point (¼, ¼, ¼). Each run begins with a rough one in PBEsol, which in a charged cell gives a BRMIX warning, as it starts from neutral atoms. Every run is a single point at a structure that r²SCAN relaxed in our DFT code, in a cell that a learned potential had quenched. A defect's structure is a minimum from a search about one site. It needn't be the lowest there, nor its charge the stable one. The cell has one defect for about 100 O, and a uniform background cancels any charge. Its O are matched to the perfect film's by the least movement, which also names any vacant site, and a distance from the defect is from the nearest of that site and its H. r²SCAN and LAK are meta-GGAs, and HSE06 is a screened hybrid. A shift is a core electron's binding energy, as XPS sees it, less its element's mean in the perfect cell. An initial-state shift has no hole, and is that of the depth of r²SCAN's 1s level, for the metals too. A shift with the hole comes from the cost in total energy of taking an electron from one atom's O 1s, In 3d, Ga 2p or Zn 2p shell and out of the cell, while the valence electrons relax, without spin, and the atoms and the other core electrons are held. That cost less the 1s level's depth is set against its mean over eight O, or two atoms of that metal, drawn at random from the perfect cell, and the difference is added to the initial-state shift. A defect's cell is aligned with the perfect one on the levels of the half of the atoms that lie furthest from the defect. The atoms described are any hydroxyl's O, the nearest metal to any H on metal and, where electrons are trapped, the nearby metal or pair of metals whose spheres gain most s electrons in r²SCAN. Beside an H, those must also match the metals that hold the electrons in our DFT code. If that leaves no O or no metal, the most changed one is added, which is that within 4 Å whose 1s level the defect moves most, up or down. In, Ga and Zn count as bonded to O within 2.65, 2.35 and 2.5 Å, and to H within 2.45, 2.2 and 2.25, and H to O within 1.3.", "film's_making": "The film is modelled by 8 cubic, periodic and stoichiometric cells of 171 atoms, with no surface and no hydrogen of their own. A learned potential cooled each from a melt, at 10 K/ps from 1,900 to 700 K, at no pressure. r²SCAN relaxed the cells to zero pressure, though a cube keeps a shear stress of about 1 GPa, and aged them: it put a vacancy (neutral, and +2) or a proton at each O, or a hydride beside each metal atom, relaxed, undid that and relaxed again, and kept any form that was over 0.04 eV lower with no O–O or metal–metal bond. A wider search can still find lower ones. A sputtered or ALD film isn't made so, and its structure may differ.", "known_errors": "An initial-state shift can have the wrong sign beside a defect: in our first 450 or so defects, r²SCAN's hole added 0.4 to 1.0 eV at a hydroxyl, and took 0.3 to 1.0 eV from a metal with trapped electrons, 0.2 ± 0.1 from a hydride's metal and 0.1 ± 0.2 from an O beside a vacancy. Beside a charged defect that was alone, with no free carriers, the shifts would be roughly 0.2 eV higher for each positive charge and lower for each negative one, which can be 100% of them, and that isn't added. The few drawn atoms leave the zero of the shifts with a hole unsure by about 0.04 eV, or 8% of a shift of 0.5 eV. In five defects' cells, a cutoff of 600 eV or four k-points moved r²SCAN's shifts by at most 0.01 eV, or 2% of their mean size. Between gases, such shifts were within about 5% of those of PySCF with all electrons, though each metal had only two or three gases. No larger cell was tried, and no second code has repeated a film.", "lab_check": "Against hydroxyls' measured O 1s shifts in eight crystalline hydroxides and oxyhydroxides, r²SCAN's were 14% (0.16 eV) off on average, mostly too small, which passes our bar of 25%. LAK's and HSE06's were 12% off. In amorphous InGaZnO₄, ZnGa₂O₄ and ZnAl₂O₄, seven separations of O 1s from a metal's line, less the same in that metal's own oxide, were 92% (0.23 eV) off in r²SCAN, which misses that bar, though the sources themselves scatter by 0.1 to 0.3 eV. The shifts of metal–metal bonds in GaSe and InSe had the right sign and were 33% too small, but are too few for a test. No shift at a vacancy or a hydride was checked.", "series": "XPS shifts: added H atoms in amorphous In–Ga–Zn oxide (In:Ga:Zn = 1:2:1)", "cell": {"name": "cell 4, site 90", "atoms_with_no_defect": "In18 Ga36 Zn18 O99", "side_Å": 12.97, "film's_density_g/cm³": 5.66}, "charge": "−1", "hydrogen_is": "H on metal", "atoms_within_4_Å_of_the_defect_or_described_below,_by_their_numbers_in_this_cell,_xyz_in_Å": "H 171: 0.00 0.00 0.00; Zn 59: -1.38 0.20 -0.91; Ga 23: 0.32 -1.05 1.49; O 80: 1.70 -1.77 0.34; Zn 67: -1.15 1.58 1.72; O 122: 0.74 1.25 2.19; O 119: -0.75 -2.45 0.82; O 73: -1.25 -0.30 2.44; O 90: -2.24 1.65 0.18; O 133: -0.82 1.00 -2.56; Ga 28: 0.19 -2.82 -0.71; O 130: 0.83 -1.74 -2.24; In 16: 2.88 -0.53 -0.75; O 93: -3.02 -0.73 -0.45; O 156: 2.40 1.09 -1.98; In 5: 0.94 0.30 -3.30; Ga 40: 2.36 1.88 1.70; O 164: 1.23 -1.27 3.11; In 3: -2.64 -1.82 1.62; O 116: 3.48 0.79 0.78; O 151: 2.00 3.22 0.43", "about_this_form": ["This form came from a search for H on metal, which usually isn't the lowest at this charge: in r²SCAN a hydroxyl beside a metal–metal bond is often lower.", "The film doesn't go back once this defect is undone, so its changes include a lasting rearrangement."], "atoms": [{"line": "O 1s of atom 119", "is": "the most changed O within 4 Å", "neighbours_(and_how_many_O_each_metal_has)": "Ga at 1.83 Å (5 O), Ga at 1.88 Å (4 O), In at 2.14 Å (6 O)", "from_the_defect_Å": 2.69, "in_the_perfect_film": "Ga at 1.88 Å (5 O), Ga at 1.94 Å (5 O), Zn at 2.10 Å (4 O), In at 2.23 Å (6 O)", "moved_from_there_Å": 1.14, "initial-state_shift_in_r²SCAN_eV": -0.91, "of_which_the_change_from_the_perfect_film_eV": -1.03, "shift_with_the_hole_eV": {"r²SCAN": -0.81, "LAK": -0.83, "HSE06": -0.84}}, {"line": "Zn 2p of atom 59", "is": "the nearest metal to an H on metal", "neighbours": "O at 1.92, 1.94 and 2.01 Å; H at 1.67 Å; nearest metal Zn at 2.98 Å", "from_the_defect_Å": 1.67, "in_the_perfect_film": "O at 1.91, 1.92, 2.01 and 2.10 Å; nearest metal Ga at 2.94 Å", "moved_from_there_Å": 0.28, "initial-state_shift_in_r²SCAN_eV": 0.08, "of_which_the_change_from_the_perfect_film_eV": 0.1, "shift_with_the_hole_eV": {"r²SCAN": -0.33, "LAK": -0.34, "HSE06": -0.36}}], "other_atoms_within_4_Å": {"columns": "the atom (and its neighbours), its distance from the defect in Å, its initial-state shift in r²SCAN, and the change in that from the perfect film, in eV", "rows": ["Ga 23 (4 O and 1 H, was 5 O) 1.86 -0.41 -0.13", "O 80 (InGa3, was InGa2) 2.47 -0.44 -0.02", "Zn 67 (4 O) 2.60 -0.12 0.12", "O 122 (InGaZn, was Ga2Zn) 2.63 -0.21 -0.20", "O 73 (In2GaZn) 2.76 -0.59 -0.31", "O 90 (GaZn3) 2.79 -0.26 0.14", "O 133 (In2Zn) 2.87 -0.29 -0.25", "Ga 28 (5 O) 2.92 -0.26 -0.22", "O 130 (In2GaZn) 2.95 0.19 -0.11", "In 16 (5 O) 3.03 0.03 0.09", "O 93 (InGaZn2) 3.14 -0.69 0.18", "O 156 (In3Ga) 3.30 0.42 0.09", "In 5 (5 O) 3.45 -0.01 -0.11", "Ga 40 (4 O) 3.46 -0.07 -0.02", "O 164 (In2Ga) 3.58 -0.63 -0.51", "In 3 (6 O) 3.59 -1.17 -0.65", "O 116 (In2Ga) 3.66 -0.20 0.12", "O 151 (Ga3) 3.82 0.65 0.11"]}, "initial-state_shifts_in_r²SCAN_of_the_cell's_99_O": {"mean_change_from_the_perfect_film_of_the_12_within_4_Å_eV": -0.15, "greatest_eV": {"here": 0.81, "at_the_same_sites_in_the_perfect_film": 0.71}, "number_over_+0.8_eV": {"here": 1, "at_the_same_sites_in_the_perfect_film": 0}}, "rough_addition_to_the_shifts_beside_the_defect_if_it_were_alone,_with_no_background_or_free_carriers,_as_a_point_charge_in_the_film's_calculated_static_permittivity_eV": -0.21, "mean_seconds_for_one_hole_on_16_vCPUs,_with_the_last_two_starting_from_r²SCAN's_orbitals": {"the start in PBEsol": 297, "r²SCAN": 545, "LAK": 668, "HSE06": 3231}, "run_times": ["r²SCAN ground state, with core levels and field gradients, in VASP, 2 runs (171 to 172 atoms): 884 to 1,137 s each on 16 vCPUs (AMD EPYC).", "single points with a core hole in r²SCAN, then LAK, then HSE06, in VASP, 2 runs (172 atoms): 4,503 to 4,984 s each on 16 vCPUs (AMD EPYC, Intel Xeon).", "LAK ground state, with core levels and field gradients, in VASP (172 atoms): 556 s on 16 vCPUs (AMD EPYC).", "HSE06 ground state, with core levels and field gradients, in VASP (172 atoms): 3,242 s on 16 vCPUs (AMD EPYC)."]}